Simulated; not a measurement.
{"material": "Tb on BeTe(001)", "family": "semiconductors under one contact", "design": {"semiconductor": "BeTe", "face": "(001)", "contact": "Tb"}, "name": "Tb on BeTe(001)", "semiconductor": "BeTe", "semiconductor_face": "(001)", "contact": "Tb", "contact_structure": "hcp", "contact_space_group": "P6_3/mmc", "spin": "none, so any magnetic order is left out", "terminating_element": null, "segregated_element": null, "method": "Periodic cells of alternating semiconductor and contact, each with two interfaces and its own orientation of the contact, which takes the strain. The learned potential PET-MAD chose each cell's endings and arrangement. Our DFT code then relaxed all but the semiconductor's middle in r²SCAN (PAW, 480 eV). A barrier joins r²SCAN's Fermi level to the bulk's HSE06 band edges through the electrostatic potential in that middle, with spin–orbit coupling in the valence edge. It and the interface energy are means of the cell's two interfaces. The interface energy is against the bulk semiconductor and the strained contact, whose strain energy is the learned potential's, at the chemical potentials given, which are in the middle of any range that is left free, and against the pure element for any added atoms. That with no reservoir has each cell at the potentials that favour it least, of those that the two crystals allow. A relaxation has settled once its forces are under 0.12 eV/Å and the next step promises under 0.03 eV, or once they are under 0.35 eV/Å and two steps have gained under 0.03 eV.", "check_against_measurements": {"summary": "The calculated electron barriers were compared with 84 published values, for cleanly laid metals and a few silicides on 16 semiconductors, and their difference between two semiconductors under one contact was 0.42 eV off (root mean square), or 0.38 eV without two partly finished cases. Diamond, SiC, GaN and ZnO were then set aside, as their barriers had been 0.6 to 1.2 eV off in separate checks of changing the contact, and on the other eleven it was 0.30 eV off, against 0.58 eV for predicting none, with barriers that were 0.16 eV too low on average, and nearly 0.4 eV on ZnS, ZnTe and CdTe. The difference between two contacts on one III–V crystal was worse than predicting none, and so was that between two nitrides or other such compounds on Si or Ge. On Ge, counting a later comparison, six of the seven contacts that were calculated under 0.35 eV measure 0.49 to 0.60. The ordered alloys, InAs, GaSb, AlSb, AlP, BP, BAs, BeTe, CdSe, the polar faces of CdS, compound contacts on any of these but Si and Ge, hole barriers, interface energies and the effect of changing the face are unchecked.", "properties": {"electron barrier": {"bar": "missed, with an error in a change of 0.42 eV, against a bar of 0.40 and 1.50 for predicting no change, once two partly finished cases are counted", "least_change_taken_as_resolved": "0.45 eV"}}, "failed": {"a barrier's change between two contacts on one III–V crystal": "an error in a change of 0.22 eV, against a bar of 0.40 and 0.17 for predicting no change", "a barrier's change between two nitrides or other such compounds on Si or Ge": "an error in a change of 0.36 eV, against a bar of 0.40 and 0.26 for predicting no change"}}, "known_limit": "Where our DFT code holds a lanthanide's 4f shell in the core, it uses pslibrary's PAW files with an added f projector. That projector was set by agreement with VASP, so a repeat in VASP isn't wholly independent.", "notes": ["the 4f electrons of Tb are held in the core, as for a trivalent atom", "every interface is clean and at 0 K; the search lets the outer 3 to 4 Å of each crystal mix, which for a reactive metal can take up most or all of the contact, as that may be only 11 Å thick", "the search is short and can miss the lowest arrangement, and the barriers have no image lowering or band bending", "the k-mesh is shifted to leave out the zone's centre, so states at a band's very edge aren't sampled; a negative barrier means that the Fermi level lies in the band, and its size is rough", "VASP supplied the band edges' small steps from the k-mesh to the true extrema, and the spin–orbit shift", "the learned potential was given Y in place of Tb"], "caution": "Some of these results are doubtful; see the notes after them.", "electron_barrier_eV": 1.15, "hole_barrier_eV": 1.26, "hse06_band_gap_eV": 2.41, "interface_energy_J_per_m2": -1.64, "interface_energy_with_no_reservoir_J_per_m2": -1.26, "values_are": "means over the cells", "cells_without_a_result": 0, "barrier_standard_error_eV": 0.24, "barrier_standard_error_is": "from these cells' scatter", "chemical_potentials_against_the_elements_eV": {"Be": -0.47, "Te": -0.47, "Tb": 0.0}, "cells": [{"contact_face": "(10-10)", "contact_strains_percent": [-2.0, -4.6], "area_angstrom2": 96.1, "formula": "Be48Tb44Te57", "electron_barrier_eV": 1.39, "hole_barrier_eV": 1.02, "interface_energy_J_per_m2": -1.81, "rough_electron_barriers_at_the_semiconductors_upper_and_lower_faces_from_the_field_in_its_middle_eV": [1.64, 1.14], "k_mesh": [4, 4, 1], "largest_force_eV_per_angstrom": 0.096, "relaxation_settled": true, "thickest_mixed_layer_angstrom": 3.9, "contact_atoms": 44, "contact_atoms_over_3.6_angstrom_from_the_semiconductors": 12, "structure_from_the_learned_potential": {"lattice_angstrom": [[4.002, 8.005, 0.0], [-8.005, 8.005, 0.0], [-1.247, -1.893, 39.837]], "species": ["Tb", "Tb", "Tb", "Tb", "Tb", "Tb", "Tb", "Tb", "Tb", "Tb", "Te", "Te", "Te", "Be", "Tb", "Be", "Tb", "Be", "Te", "Tb", "Tb", "Te", "Tb", "Te", "Tb", "Te", "Be", "Be", "Be", "Te", "Te", "Te", "Te", "Te", "Te", "Be", "Be", "Be", "Be", "Be", "Be", "Te", "Te", "Te", "Te", "Te", "Te", "Be", "Be", "Be", "Be", "Be", "Be", "Te", "Te", "Te", "Te", "Te", "Te", "Be", "Be", "Be", "Be", "Be", "Be", "Te", "Te", "Te", "Te", "Te", "Te", "Be", "Be", "Be", "Be", "Be", "Be", "Te", "Te", "Te", "Te", "Te", "Te", "Be", "Be", "Be", "Be", "Be", "Be", "Te", "Te", "Te", "Te", "Te", "Te", "Be", "Be", "Be", "Be", "Be", "Be", "Te", "Te", "Te", "Te", "Te", "Te", "Be", "Be", "Be", "Be", "Te", "Te", "Te", "Te", "Te", "Tb", "Tb", "Te", "Tb", "Tb", "Tb", "Tb", "Be", "Tb", "Tb", "Be", "Te", "Te", "Tb", "Tb", "Tb", "Tb", "Tb", "Tb", "Tb", "Tb", "Tb", "Tb", "Tb", "Tb", "Tb", "Tb", "Tb", "Tb", "Tb", "Tb", "Tb", "Tb"], "cartesian_positions_angstrom": [[-2.716, 14.219, -17.719], [2.052, 4.468, -16.952], [-0.62, 3.071, -15.514], [-3.452, 7.74, -17.385], [-0.092, 9.295, -16.847], [3.097, 7.495, -15.528], [-2.961, 11.26, -15.821], [-0.245, 6.359, -14.811], [-3.719, 4.548, -15.05], [-5.631, 9.128, -14.793], [1.192, 9.379, -14.095], [-6.375, 6.067, -14.482], [-2.635, 8.319, -14.502], [-1.252, 10.392, -13.845], [2.59, 4.508, -13.347], [-3.519, 10.308, -13.049], [-1.8, 4.392, -12.037], [0.174, 10.591, -12.279], [0.576, 2.274, -12.458], [-1.938, 12.196, -11.939], [-5.015, 9.841, -10.674], [0.412, 6.4, -11.631], [-1.7, 8.643, -11.49], [-4.015, 14.375, -11.157], [2.169, 8.938, -11.111], [-4.001, 6.519, -11.211], [2.118, 6.027, -9.675], [-2.398, 6.048, -9.442], [-6.045, 6.16, -9.64], [-1.993, 11.951, -8.689], [-1.917, 3.847, -8.75], [-5.973, 11.94, -8.578], [-6.029, 8.117, -8.356], [-2.002, 8.105, -8.425], [1.952, 7.991, -8.298], [0.024, 11.968, -7.229], [-3.965, 12.02, -7.14], [0.004, 3.988, -7.151], [-4.022, 8.024, -6.982], [-8.026, 8.03, -6.954], [-0.05, 8.011, -6.954], [-0.009, 2.049, -5.654], [-0.016, 5.961, -5.677], [-0.002, 10.05, -5.673], [-3.993, 5.952, -5.714], [-3.993, 10.047, -5.659], [-3.989, 13.99, -5.665], [-2.001, 14.008, -4.245], [-6.004, 10.006, -4.245], [2.001, 6.004, -4.245], [-2.001, 2.001, -4.245], [-2.001, 6.004, -4.245], [-2.001, 10.006, -4.245], [-6.004, 8.005, -2.83], [-6.004, 12.007, -2.83], [2.001, 8.005, -2.83], [-2.001, 4.002, -2.83], [-2.001, 8.005, -2.83], [-2.001, 12.007, -2.83], [-4.002, 4.002, -1.415], [-4.002, 8.005, -1.415], [-4.002, 12.007, -1.415], [0.0, 0.0, -1.415], [0.0, 4.002, -1.415], [0.0, 8.005, -1.415], [-4.002, 6.004, 0.0], [-4.002, 10.006, 0.0], [-4.002, 14.008, 0.0], [0.0, 2.001, 0.0], [0.0, 6.004, 0.0], [0.0, 10.006, 0.0], [-2.001, 2.001, 1.415], [-2.001, 6.004, 1.415], [-2.001, 10.006, 1.415], [-6.004, 6.004, 1.415], [-6.004, 10.006, 1.415], [2.001, 6.004, 1.415], [-2.001, 4.002, 2.83], [-2.001, 8.005, 2.83], [-2.001, 12.007, 2.83], [-6.004, 8.005, 2.83], [-6.004, 12.007, 2.83], [2.001, 8.005, 2.83], [0.0, 0.0, 4.245], [0.0, 4.002, 4.245], [0.0, 8.005, 4.245], [-4.002, 4.002, 4.245], [-4.002, 8.005, 4.245], [-4.002, 12.007, 4.245], [0.016, 2.011, 5.682], [0.006, 5.985, 5.688], [0.014, 10.011, 5.647], [-3.992, 5.991, 5.653], [-4.03, 10.014, 5.634], [-4.018, 14.0, 5.686], [-2.025, 9.984, 6.944], [-5.985, 6.126, 7.042], [-2.01, 5.923, 7.074], [2.002, 9.974, 7.091], [-5.975, 9.98, 7.119], [1.989, 6.026, 7.163], [-2.035, 8.014, 8.364], [-2.015, 11.992, 8.407], [2.119, 8.039, 8.524], [-6.083, 8.025, 8.536], [-1.95, 3.943, 8.582], [1.936, 3.954, 8.641], [-4.013, 12.517, 9.525], [-4.034, 8.028, 9.664], [-0.024, 11.966, 9.682], [0.027, 7.937, 9.53], [-4.03, 5.996, 11.198], [-3.958, 14.071, 11.34], [-0.041, 9.869, 11.328], [0.038, 6.076, 11.053], [-4.002, 9.653, 11.589], [-6.012, 11.922, 12.096], [-2.082, 11.956, 12.321], [0.06, 1.715, 12.041], [-1.896, 3.959, 11.984], [-5.889, 7.679, 13.18], [-1.866, 7.653, 12.864], [1.913, 7.777, 12.777], [-3.958, 5.447, 13.728], [-0.059, 10.471, 14.541], [-3.576, 9.933, 14.779], [-2.32, 4.513, 14.761], [0.043, 5.49, 14.527], [-8.155, 7.277, 15.303], [-0.446, 2.364, 15.189], [-1.887, 13.025, 15.847], [-2.92, 6.837, 16.163], [0.795, 8.039, 16.32], [-5.76, 8.623, 17.066], [-0.033, 5.152, 17.661], [-2.016, 9.804, 17.806], [3.248, 6.751, 18.382], [-3.002, 3.468, 17.779], [-5.363, 12.478, 15.691], [-0.107, 2.111, 19.311], [-2.459, 6.715, 19.722], [-4.818, 11.471, 18.829], [0.706, 8.47, 19.996], [-5.762, 5.32, 19.301], [-5.14, 8.678, 20.59], [0.808, 5.278, 20.985], [-1.852, 10.217, 21.188], [-8.285, 7.515, 21.76], [-2.397, 3.526, 21.605]]}, "structure_relaxed_in_r2scan": {"lattice_angstrom": [[4.002, 8.005, 0.0], [-8.005, 8.005, 0.0], [-1.135, -1.91, 39.716]], "species": ["Tb", "Tb", "Tb", "Tb", "Tb", "Tb", "Tb", "Tb", "Tb", "Tb", "Te", "Te", "Te", "Be", "Tb", "Be", "Tb", "Be", "Te", "Tb", "Tb", "Te", "Tb", "Te", "Tb", "Te", "Be", "Be", "Be", "Te", "Te", "Te", "Te", "Te", "Te", "Be", "Be", "Be", "Be", "Be", "Be", "Te", "Te", "Te", "Te", "Te", "Te", "Be", "Be", "Be", "Be", "Be", "Be", "Te", "Te", "Te", "Te", "Te", "Te", "Be", "Be", "Be", "Be", "Be", "Be", "Te", "Te", "Te", "Te", "Te", "Te", "Be", "Be", "Be", "Be", "Be", "Be", "Te", "Te", "Te", "Te", "Te", "Te", "Be", "Be", "Be", "Be", "Be", "Be", "Te", "Te", "Te", "Te", "Te", "Te", "Be", "Be", "Be", "Be", "Be", "Be", "Te", "Te", "Te", "Te", "Te", "Te", "Be", "Be", "Be", "Be", "Te", "Te", "Te", "Te", "Te", "Tb", "Tb", "Te", "Tb", "Tb", "Tb", "Tb", "Be", "Tb", "Tb", "Be", "Te", "Te", "Tb", "Tb", "Tb", "Tb", "Tb", "Tb", "Tb", "Tb", "Tb", "Tb", "Tb", "Tb", "Tb", "Tb", "Tb", "Tb", "Tb", "Tb", "Tb", "Tb"], "cartesian_positions_angstrom": [[-2.737, 14.107, -17.752], [2.054, 4.429, -16.916], [-0.651, 2.972, -15.7], [-3.513, 7.707, -17.502], [-0.3, 9.336, -16.911], [3.114, 7.489, -15.586], [-3.051, 11.272, -15.781], [-0.162, 6.312, -14.713], [-3.728, 4.492, -15.148], [-5.644, 9.084, -14.744], [1.145, 9.36, -14.223], [-6.391, 6.018, -14.463], [-2.595, 8.246, -14.638], [-1.282, 10.389, -13.905], [2.628, 4.513, -13.257], [-3.499, 10.247, -13.08], [-1.891, 4.322, -12.018], [0.169, 10.5, -12.352], [0.547, 2.275, -12.468], [-1.905, 12.136, -11.928], [-5.035, 9.796, -10.722], [0.345, 6.287, -11.525], [-1.768, 8.527, -11.622], [-3.994, 14.321, -11.108], [2.132, 8.797, -11.296], [-4.036, 6.481, -11.171], [2.112, 6.021, -9.658], [-2.338, 6.088, -9.467], [-6.032, 6.14, -9.608], [-1.992, 11.964, -8.631], [-1.942, 3.907, -8.686], [-5.967, 11.938, -8.558], [-6.027, 8.1, -8.326], [-2.0, 8.156, -8.452], [1.963, 8.033, -8.352], [0.021, 11.993, -7.197], [-3.97, 12.03, -7.13], [0.004, 4.004, -7.151], [-4.005, 8.024, -6.991], [-8.038, 8.03, -6.969], [-0.033, 8.02, -6.995], [-0.011, 2.047, -5.648], [-0.008, 5.981, -5.674], [0.002, 10.045, -5.667], [-3.987, 5.973, -5.686], [-3.991, 10.046, -5.649], [-3.997, 13.995, -5.652], [-2.001, 14.008, -4.245], [-6.004, 10.006, -4.245], [2.001, 6.004, -4.245], [-2.001, 2.001, -4.245], [-2.001, 6.004, -4.245], [-2.001, 10.006, -4.245], [-6.004, 8.005, -2.83], [-6.004, 12.007, -2.83], [2.001, 8.005, -2.83], [-2.001, 4.002, -2.83], [-2.001, 8.005, -2.83], [-2.001, 12.007, -2.83], [-4.002, 4.002, -1.415], [-4.002, 8.005, -1.415], [-4.002, 12.007, -1.415], [0.0, 0.0, -1.415], [0.0, 4.002, -1.415], [0.0, 8.005, -1.415], [-4.002, 6.004, 0.0], [-4.002, 10.006, 0.0], [-4.002, 14.008, 0.0], [0.0, 2.001, 0.0], [0.0, 6.004, 0.0], [0.0, 10.006, 0.0], [-2.001, 2.001, 1.415], [-2.001, 6.004, 1.415], [-2.001, 10.006, 1.415], [-6.004, 6.004, 1.415], [-6.004, 10.006, 1.415], [2.001, 6.004, 1.415], [-2.001, 4.002, 2.83], [-2.001, 8.005, 2.83], [-2.001, 12.007, 2.83], [-6.004, 8.005, 2.83], [-6.004, 12.007, 2.83], [2.001, 8.005, 2.83], [0.0, 0.0, 4.245], [0.0, 4.002, 4.245], [0.0, 8.005, 4.245], [-4.002, 4.002, 4.245], [-4.002, 8.005, 4.245], [-4.002, 12.007, 4.245], [0.01, 2.015, 5.674], [0.003, 5.988, 5.682], [0.005, 10.012, 5.637], [-4.0, 5.997, 5.646], [-4.032, 10.017, 5.627], [-4.02, 14.009, 5.678], [-2.032, 10.0, 6.961], [-5.986, 6.129, 7.049], [-2.02, 5.934, 7.079], [1.988, 9.992, 7.086], [-5.973, 9.988, 7.12], [1.983, 6.037, 7.158], [-2.054, 8.03, 8.374], [-2.005, 12.005, 8.414], [2.085, 8.054, 8.498], [-6.076, 8.038, 8.528], [-1.969, 3.955, 8.559], [1.949, 3.96, 8.616], [-4.003, 12.5, 9.545], [-4.041, 8.023, 9.715], [-0.021, 11.973, 9.715], [0.004, 8.002, 9.559], [-4.065, 6.001, 11.241], [-3.988, 14.061, 11.343], [-0.059, 9.904, 11.345], [-0.011, 6.098, 11.029], [-4.011, 9.634, 11.653], [-6.037, 11.91, 12.071], [-2.127, 11.942, 12.378], [-0.002, 1.742, 12.009], [-1.942, 4.005, 12.07], [-5.971, 7.701, 13.14], [-1.843, 7.655, 12.99], [1.88, 7.802, 12.724], [-4.019, 5.404, 13.784], [-0.084, 10.488, 14.602], [-3.566, 9.809, 14.853], [-2.328, 4.498, 14.772], [0.017, 5.404, 14.455], [-8.236, 7.241, 15.222], [-0.513, 2.337, 15.187], [-2.009, 12.946, 15.876], [-3.038, 6.665, 16.314], [0.674, 7.944, 16.294], [-5.882, 8.646, 17.023], [-0.057, 5.031, 17.594], [-2.095, 9.615, 17.776], [3.114, 6.725, 18.298], [-3.148, 3.383, 17.992], [-5.388, 12.411, 15.615], [-0.027, 2.091, 19.33], [-2.231, 6.562, 19.646], [-4.746, 11.472, 18.685], [0.92, 8.432, 20.248], [-5.774, 5.556, 19.159], [-4.722, 8.747, 20.463], [0.955, 5.228, 20.888], [-1.468, 10.478, 20.921], [-7.965, 7.403, 21.587], [-2.162, 3.614, 21.614]]}}, {"contact_face": "(10-10)", "contact_strains_percent": [3.3, 0.6], "area_angstrom2": 64.1, "formula": "Be32Tb25Te39", "electron_barrier_eV": 0.9, "hole_barrier_eV": 1.51, "interface_energy_J_per_m2": -1.47, "rough_electron_barriers_at_the_semiconductors_upper_and_lower_faces_from_the_field_in_its_middle_eV": [0.7, 1.1], "k_mesh": [6, 2, 1], "largest_force_eV_per_angstrom": 0.085, "relaxation_settled": true, "thickest_mixed_layer_angstrom": 3.5, "contact_atoms": 25, "contact_atoms_over_3.6_angstrom_from_the_semiconductors": 8, "structure_from_the_learned_potential": {"lattice_angstrom": [[4.002, 4.002, 0.0], [-8.005, 8.005, 0.0], [-3.386, 1.119, 38.609]], "species": ["Tb", "Tb", "Tb", "Tb", "Tb", "Tb", "Te", "Te", "Tb", "Tb", "Tb", "Te", "Be", "Te", "Te", "Tb", "Be", "Be", "Be", "Te", "Te", "Te", "Te", "Be", "Be", "Be", "Be", "Te", "Te", "Te", "Te", "Be", "Be", "Be", "Be", "Te", "Te", "Te", "Te", "Be", "Be", "Be", "Be", "Te", "Te", "Te", "Te", "Be", "Be", "Be", "Be", "Te", "Te", "Te", "Te", "Be", "Be", "Be", "Be", "Te", "Te", "Te", "Te", "Be", "Be", "Be", "Be", "Te", "Te", "Te", "Te", "Be", "Be", "Be", "Be", "Te", "Te", "Te", "Te", "Tb", "Tb", "Tb", "Te", "Te", "Tb", "Tb", "Tb", "Tb", "Tb", "Tb", "Tb", "Tb", "Tb", "Tb", "Tb", "Tb"], "cartesian_positions_angstrom": [[-2.291, 5.016, -16.517], [-4.763, 7.619, -16.473], [0.218, 2.606, -16.5], [-4.142, 11.23, -15.608], [1.01, 5.701, -15.472], [-1.482, 8.262, -14.956], [-6.126, 9.296, -14.388], [-3.495, 6.24, -13.776], [-1.396, 3.995, -13.291], [2.238, 3.746, -12.524], [-5.979, 7.354, -12.173], [0.308, 6.324, -12.031], [-4.563, 4.918, -11.849], [0.024, 1.928, -11.264], [-4.081, 9.578, -11.078], [-2.519, 6.857, -10.914], [-5.524, 5.671, -9.935], [-1.983, 2.084, -9.871], [-6.031, 9.934, -9.702], [-2.052, 4.166, -8.705], [-6.013, 7.838, -8.506], [1.941, 4.037, -8.528], [-1.918, 8.016, -8.273], [-0.107, 4.032, -7.146], [3.962, 3.971, -7.087], [-3.856, 4.002, -7.035], [-4.018, 8.005, -7.018], [-0.008, 2.009, -5.729], [0.02, 5.986, -5.675], [-3.981, 6.0, -5.64], [-4.035, 10.012, -5.66], [-6.004, 6.004, -4.245], [2.001, 2.001, -4.245], [2.001, 6.004, -4.245], [-2.001, 6.004, -4.245], [-6.004, 8.005, -2.83], [2.001, 4.002, -2.83], [-2.001, 4.002, -2.83], [-2.001, 8.005, -2.83], [0.0, 8.005, -1.415], [-4.002, 8.005, -1.415], [0.0, 0.0, -1.415], [0.0, 4.002, -1.415], [-4.002, 6.004, 0.0], [-4.002, 10.006, 0.0], [0.0, 2.001, 0.0], [0.0, 6.004, 0.0], [2.001, 6.004, 1.415], [-2.001, 6.004, 1.415], [-2.001, 10.006, 1.415], [2.001, 2.001, 1.415], [-2.001, 4.002, 2.83], [-2.001, 8.005, 2.83], [-6.004, 8.005, 2.83], [2.001, 4.002, 2.83], [0.0, 0.0, 4.245], [0.0, 4.002, 4.245], [-4.002, 4.002, 4.245], [-4.002, 8.005, 4.245], [0.001, 1.99, 5.674], [0.007, 6.006, 5.663], [-4.008, 6.008, 5.683], [-4.009, 10.003, 5.678], [-1.988, 6.016, 7.05], [-6.018, 6.015, 7.072], [-6.007, 10.01, 7.068], [1.997, 5.975, 7.062], [-1.957, 3.998, 8.435], [-1.997, 8.023, 8.503], [-6.048, 8.016, 8.519], [1.977, 3.969, 8.53], [-3.916, 3.993, 9.785], [-4.037, 7.998, 9.853], [-0.049, 3.982, 9.907], [3.96, 4.018, 9.925], [0.118, 6.019, 11.19], [-3.937, 6.001, 11.337], [-4.088, 10.0, 11.432], [-0.149, 1.909, 11.614], [-1.794, 7.84, 12.618], [-6.049, 7.91, 12.68], [1.547, 4.059, 13.174], [-1.04, 5.302, 14.499], [-3.85, 8.151, 14.731], [-3.017, 3.374, 15.819], [-0.228, 0.925, 15.864], [-5.777, 6.12, 15.935], [0.478, 4.167, 16.969], [-5.127, 9.66, 16.967], [-2.33, 6.766, 16.974], [-1.609, 2.185, 19.052], [-4.342, 4.824, 18.926], [-7.021, 7.543, 18.906], [-1.007, 5.562, 20.026], [-3.703, 8.198, 20.05], [1.776, 2.804, 20.168]]}, "structure_relaxed_in_r2scan": {"lattice_angstrom": [[4.002, 4.002, 0.0], [-8.005, 8.005, 0.0], [-3.363, 1.115, 38.577]], "species": ["Tb", "Tb", "Tb", "Tb", "Tb", "Tb", "Te", "Te", "Tb", "Tb", "Tb", "Te", "Be", "Te", "Te", "Tb", "Be", "Be", "Be", "Te", "Te", "Te", "Te", "Be", "Be", "Be", "Be", "Te", "Te", "Te", "Te", "Be", "Be", "Be", "Be", "Te", "Te", "Te", "Te", "Be", "Be", "Be", "Be", "Te", "Te", "Te", "Te", "Be", "Be", "Be", "Be", "Te", "Te", "Te", "Te", "Be", "Be", "Be", "Be", "Te", "Te", "Te", "Te", "Be", "Be", "Be", "Be", "Te", "Te", "Te", "Te", "Be", "Be", "Be", "Be", "Te", "Te", "Te", "Te", "Tb", "Tb", "Tb", "Te", "Te", "Tb", "Tb", "Tb", "Tb", "Tb", "Tb", "Tb", "Tb", "Tb", "Tb", "Tb", "Tb"], "cartesian_positions_angstrom": [[-2.305, 5.042, -16.566], [-4.784, 7.684, -16.509], [0.192, 2.704, -16.539], [-4.127, 11.308, -15.602], [1.027, 5.754, -15.471], [-1.538, 8.318, -15.027], [-6.131, 9.389, -14.419], [-3.457, 6.183, -13.791], [-1.382, 3.94, -13.285], [2.276, 3.76, -12.535], [-5.996, 7.27, -12.366], [0.334, 6.292, -11.949], [-4.495, 4.901, -11.842], [0.05, 1.907, -11.223], [-4.077, 9.535, -11.094], [-2.529, 6.823, -10.927], [-5.623, 5.692, -9.995], [-2.018, 2.068, -9.913], [-6.023, 9.916, -9.702], [-2.046, 4.123, -8.663], [-6.004, 7.853, -8.475], [1.954, 4.025, -8.504], [-1.932, 8.032, -8.273], [-0.092, 4.016, -7.144], [3.976, 3.976, -7.077], [-3.876, 3.997, -7.043], [-4.016, 8.009, -7.02], [-0.008, 2.007, -5.695], [0.013, 5.986, -5.659], [-3.98, 6.0, -5.628], [-4.032, 10.011, -5.636], [-6.004, 6.004, -4.245], [2.001, 2.001, -4.245], [2.001, 6.004, -4.245], [-2.001, 6.004, -4.245], [-6.004, 8.005, -2.83], [2.001, 4.002, -2.83], [-2.001, 4.002, -2.83], [-2.001, 8.005, -2.83], [0.0, 8.005, -1.415], [-4.002, 8.005, -1.415], [0.0, 0.0, -1.415], [0.0, 4.002, -1.415], [-4.002, 6.004, 0.0], [-4.002, 10.006, 0.0], [0.0, 2.001, 0.0], [0.0, 6.004, 0.0], [2.001, 6.004, 1.415], [-2.001, 6.004, 1.415], [-2.001, 10.006, 1.415], [2.001, 2.001, 1.415], [-2.001, 4.002, 2.83], [-2.001, 8.005, 2.83], [-6.004, 8.005, 2.83], [2.001, 4.002, 2.83], [0.0, 0.0, 4.245], [0.0, 4.002, 4.245], [-4.002, 4.002, 4.245], [-4.002, 8.005, 4.245], [-0.004, 1.995, 5.666], [0.008, 6.006, 5.65], [-4.008, 6.008, 5.665], [-4.014, 10.004, 5.664], [-1.986, 6.018, 7.051], [-6.02, 6.007, 7.072], [-6.012, 10.006, 7.082], [1.993, 5.982, 7.077], [-1.967, 4.01, 8.435], [-1.996, 8.014, 8.486], [-6.049, 8.006, 8.509], [1.975, 3.978, 8.529], [-3.924, 3.995, 9.822], [-4.026, 7.988, 9.864], [-0.055, 3.977, 9.936], [3.952, 4.008, 9.949], [0.121, 6.027, 11.2], [-3.96, 6.009, 11.348], [-4.091, 9.965, 11.405], [-0.126, 1.947, 11.578], [-1.805, 7.797, 12.744], [-6.104, 7.892, 12.705], [1.723, 4.08, 13.245], [-1.014, 5.194, 14.461], [-3.941, 8.169, 14.751], [-3.038, 3.345, 15.776], [-0.214, 0.969, 15.84], [-5.814, 6.09, 15.934], [0.496, 4.203, 16.979], [-5.141, 9.742, 17.015], [-2.323, 6.733, 16.93], [-1.579, 2.228, 19.01], [-4.318, 4.813, 18.835], [-7.011, 7.586, 18.913], [-0.989, 5.601, 19.991], [-3.676, 8.193, 20.03], [1.822, 2.82, 20.204]]}}], "notes_on_the_results": {"notes": ["in cells 1 and 2 the two interfaces together are rich in the semiconductor's anions, as the search could choose among a face's endings and add atoms; a real contact with fewer to draw on could have another barrier", "in all of its cells the two crystals have mixed, so the interface isn't abrupt: the barrier there is that of the mixed layer found, and not of the contact's own crystal and face, and the interface energy includes the heat of that reaction, as far as this thin cell and short search let it go", "the search could add or remove atoms at the chemical potentials given, as if from a reservoir, and the interface energy includes what that gained; had the two crystals been their only source, with pure elements left over, the same cells would give −1.26 J/m², or less if those elements reacted in turn", "in cell 1 the thin contact has sheared, changed its structure or lost its order, as most atoms in its middle have left its crystal's sites, and the interface energy includes what that gained"]}, "run_times": ["structure search with the learned potential PET-MAD, 2 runs (96 to 149 atoms): 423 to 491 s each on 16 vCPUs (AMD EPYC, Intel Xeon).", "r²SCAN relaxation in our DFT code, 2 runs (96 to 149 atoms): 133 to 589 s each on 16 vCPUs (AMD EPYC, Intel Xeon).", "r²SCAN single point in our DFT code (149 atoms): 491 s on 60 vCPUs (AMD EPYC).", "r²SCAN single point in our DFT code (96 atoms): 85 s on 16 vCPUs (AMD EPYC)."]}